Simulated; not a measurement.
{"formula": "ScTaO4", "space_group": "Pnc2", "property": "dielectric response", "method": {"name": "r²SCAN perturbation theory, at 0 K", "program": "dft", "known_error": "In our tests against measurements, in r²SCAN, electronic permittivities under 5, in transition metals' compounds, were typically 10% off (4 crystals), and static ones from 20 to 40 were 16% off (20, mostly measured at room temperature)."}, "notes": ["The indices and the reflectance, at normal incidence, hold well below the gap and above the vibrations, and the polarisability is by Clausius and Mossotti's relation. A single permittivity is a mean over directions, and the single index and the reflectance follow from the mean electronic permittivity. The principal indices are listed lowest first, and the birefringence is their spread.", "Tensors have x along a and y in the plane of a and b, and a Born tensor is that of the atom at its site's listed position, with a row for each direction of the field. An element's sites are numbered in the structure's order.", "The listed frequencies are harmonic, at Γ and transverse, with each degenerate set given once. Stability away from Γ wasn't calculated.", "The static permittivity is for a cell that keeps its shape, so it leaves out any part from a piezoelectric strain.", "The values leave out spin–orbit coupling.", "The remaining notes are on the crystal's structure and ground state.", "In a wide-gap oxide of Ti, V, Nb, Ta, Mo or W, the gap in r²SCAN is typically 0 to 15% below the measured edge of absorption, by our tests."], "caution": "Some of these results are doubtful; see the notes after them.", "values": {"static_permittivity": 24.3, "electronic_permittivity": 4.73, "ionic_permittivity": 19.5, "refractive_index": 2.18, "principal_refractive_indices": [2.127, 2.195, 2.204], "birefringence": 0.077, "reflectance_below_the_gap": 0.137, "electronic_polarisability_Å3_per_formula_unit": 9.25, "static_permittivity_tensor": [[24.8, 0, 0], [0, 27.3, 0], [0, 0, 20.6]], "electronic_permittivity_tensor": [[4.86, 0, 0], [0, 4.82, 0], [0, 0, 4.52]], "born_charges_e": [{"site": "Sc", "mean": 4.28, "tensor": [[4.92, 0.76, 0], [0.16, 4.09, 0], [0, 0, 3.83]]}, {"site": "Ta", "mean": 6.54, "tensor": [[6.25, -0.6, 0], [0.46, 6.98, 0], [0, 0, 6.38]]}, {"site": "O1", "mean": -2.68, "tensor": [[-3.32, 1.12, -0.39], [1.1, -2.5, -0.53], [-0.21, -0.56, -2.22]]}, {"site": "O2", "mean": -2.73, "tensor": [[-2.26, -0.74, 0.09], [-0.86, -3.03, 1.54], [0.27, 1.49, -2.88]]}], "infrared_active_frequencies_cm-1": [138, 141, 146, 192, 196, 214, 229, 261, 279, 283, 287, 309, 346, 409, 414, 415, 427, 444, 482, 498, 523, 604, 617, 669, 741], "permittivity_that_each_adds": [0.22, 2.04, 0.46, 0.48, 1.0, 0.26, 1.63, 0.22, 2.21, 3.68, 1.19, 0.07, 1.09, 0.03, 1.01, 1.17, 0.01, 0.24, 0.27, 1.02, 0.86, 0.24, 0.09, 0.03, 0.02], "other_optical_frequencies_cm-1": [195, 309, 341, 393, 469, 590, 621, 856], "highest_polar_longitudinal_frequency_cm-1": 812}, "structure": {"cell": {"a": 5.141, "b": 4.781, "c": 5.686}, "sites": [["Sc", "2a", 0, 0, 0], ["Ta", "2b", 0.5, 0, 0.354], ["O", "4c", 0.1862, 0.212, 0.2857], ["O", "4c", 0.342, 0.738, 0.5638]], "relaxed_in": "r²SCAN", "starting_structure": "a calculated one from the Alexandria database"}, "ground_state": {"method": "r²SCAN", "program": "dft", "energy_above_hull_meV_per_atom": 17, "magnetic_order": "none"}, "notes_on_the_results": {"notes": ["The k-mesh may be coarse for the vibrations. It wasn't refined further, since a small error in their forces would change the static permittivity by under 4%.", "Of the 19.5 that the ions add to the mean permittivity, 3.68 comes from the vibration at 283 cm⁻¹ (kinetic energy 55% O, 30% Sc and 15% Ta), 2.21 from that at 279 cm⁻¹ (72% O and 27% Sc) and 2.04 from that at 141 cm⁻¹ (76% Ta and 17% O). The lowest vibration that adds 0.1 or more is at 138 cm⁻¹ (69% Ta, 20% Sc and 11% O), and adds 0.22. The polar vibrations' mean frequency, weighted by what each adds and taken over inverse squares, is 241 cm⁻¹.", "The lowest optical vibration's kinetic energy is 69% Ta, 20% Sc and 11% O, and the highest one's 99% O.", "The remaining notes are on the crystal's structure and ground state.", "The crystal lies 17 meV per atom above another structure of this formula, one from the Materials Project in space group P2/c."]}, "run_times": {"this_property": ["r²SCAN DFPT Γ-point phonons, permittivity and Born charges with their ground state (12 atoms, 72 k-points, further k-points of its own for the field's response): 25 s on 16 vCPUs (AMD EPYC)."]}}